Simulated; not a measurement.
{"formula": "MgTiO3", "space_group": "R3c", "property": "point defect", "of": {"defect": "Ti on Mg's site"}, "method": {"name": "r²SCAN supercell at one k-point, searched from several starting structures in PBEsol, relaxed in VASP, given its energies by single points in our DFT code, corrected for its size, and set against HSE06's band edges", "program": "VASP 6.6.1 for the supercells' structures, with our DFT code for their energies, our DFT code for the band edges and the permittivity, our DFT code for the search for higher spins, and pydefect 0.10.1 for the correction", "known_error": "This sort of defect wasn't checked systematically, but donors' levels deeper than 0.1 eV were 0.4 eV from measured ones on average, and anion vacancies' 0.6 eV; formation energies were 0.5 eV off for Schottky and Frenkel pairs, nearly all in halides, and a like calculation of neutral oxygen vacancies was 0.8 eV off. All those tests but the oxygen vacancies' had VASP's energies for the supercells, and not our DFT code's. For those energies the cells weren't relaxed again in our DFT code, which would usually change the energies only slightly. A capture's relaxation and emission peak are more sensitive to that."}, "notes": ["Charges from +2 to −2 were calculated, in a supercell of 80 atoms whose images lie 10.1 Å apart. There, at one mean-value k-point, away from Γ, VASP relaxed 17 defect structures with PBEsol, and then, with r²SCAN, the best at each charge that the defect held. A relaxation stops, often at its first step in the second functional, once it is predicted to gain under 4 meV more in the first or 8 meV in the second, and that gain is counted. One that runs out of steps may have up to 50 meV left. The size correction (after Kumagai and Oba) uses a static permittivity of 17 to 24 by axis.", "Where Ti has a partly filled d or f shell, its levels are less sure, since r²SCAN misplaces such a shell.", "The remaining notes are on the crystal's structure and ground state.", "In a wide-gap oxide of Ti, V, Nb, Ta, Mo or W, the gap in r²SCAN is typically 0 to 15% below the measured edge of absorption, by our tests."], "caution": "Some of these results are doubtful; see the notes after them.", "structure": {"cell": {"a": 5.069, "c": 13.74}, "sites": [["Mg", "6a", 0, 0, 0], ["Ti", "6a", 0, 0, 0.2141], ["O", "18b", 0.0426, 0.3465, 0.2735]], "relaxed_in": "r²SCAN", "starting_structure": "a calculated one from the Materials Cloud three-dimensional crystals database, as copied in the data set Massive Atomic Diversity"}, "values": {"host_band_gap_eV": 5.11, "stable_charges": [2, 1, 0, -1], "further_charges_may_be_stable": true, "transition_levels": [{"charges": "+2/+1", "above_valence_band_eV": 3.91, "below_conduction_band_eV": 1.2}, {"charges": "+1/0", "above_valence_band_eV": 4.3, "below_conduction_band_eV": 0.81}, {"charges": "0/-1", "above_valence_band_eV": 4.5, "below_conduction_band_eV": 0.62}], "formation_energy_with_fermi_level_at_valence_band_top_eV": {"+2": -7.77, "+1": -3.86, "0": 0.44, "-1": 4.93}, "formation_energy_with_fermi_level_in_mid_gap_eV": -2.66, "growth_for_these_energies": {"favours_the_defect": "most", "chemical_potentials_from_elements_at_0_K_eV": {"Ti": -1.8, "Mg": -1.86}, "in_equilibrium_with": ["solid Mg₂TiO₄ from the Materials Project", "solid Mg₁₁Ti₂₅O₆₀ from the Materials Project"]}, "opposite_growth": {"chemical_potentials_from_elements_at_0_K_eV": {"Ti": -7.89, "Mg": -4.91}, "in_equilibrium_with": ["O₂ gas at 1000 K and 1 bar", "solid Mg₂TiO₄ from the Materials Project"], "adds_to_formation_energy_eV": 3.04}, "unpaired_electrons": {"+2": 0, "+1": 1, "0": 2, "-1": 3}, "capture_of_a_carrier": {"charge_before": 1, "captures": "hole", "zero_phonon_line_eV": 3.91, "relaxation_energy_eV": 0.65, "mean_phonon_energy_meV": 81, "huang_rhys_factor": null, "classical_barrier_to_nonradiative_capture_eV": null, "emission_peak_if_radiative_eV": 3.25, "emission_width_at_300_K_eV": 0.57}}, "ground_state": {"method": "r²SCAN", "program": "our DFT code", "energy_above_hull_meV_per_atom": 21, "magnetic_order": "none"}, "notes_on_the_results": {"notes": ["Aligned by the mean electrostatic potential, HSE06's valence-band top lies 0.71 eV below r²SCAN's, and its conduction-band bottom 0.54 eV above r²SCAN's, whose gap is 3.86 eV with the supercell's settings. Unless it is said below, a deep level stays put while those edges move, so its depth changes by that edge's shift.", "The formation energies and levels are from single points in our DFT code with r²SCAN, at the same k-point, on the structures that VASP relaxed: the perfect cell's and the defect's at charges of +2, +1, 0, −1 and −2. The elements' energies are our DFT code's too, as the chemical potentials are. The structures, the spins, the orbitals that decide which states count and the relaxation that follows a capture are VASP's. So are r²SCAN's own gap and band edges above, and the energy by which the perfect crystal traps a carrier, which therefore compares only roughly with the energies here.", "At a charge of +2, it has 6 O at 1.92 to 2.06 Å, where Mg had 6 O at 2.05 to 2.14 Å. At a charge of +1, with one unpaired electron and 54% of the atoms' spin on one Ti, it has 6 O at 1.98 to 2.07 Å, where Mg had 6 O at 2.05 to 2.14 Å. At a charge of 0, with two unpaired electrons and 36% of the atoms' spin on one Ti, it has 6 O at 1.98 to 2.09 Å, where Mg had 6 O at 2.05 to 2.14 Å. At a charge of −1, with three unpaired electrons, it has 6 O at 2.02 to 2.08 Å, where Mg had 6 O at 2.05 to 2.14 Å. At a charge of −2, with two unpaired electrons and 64% of the atoms' spin on five Ti, it has 6 O at 2.03 to 2.08 Å, where Mg had 6 O at 2.05 to 2.14 Å.", "These energies put the crystal 1 meV per atom above its competing phases of other formulas, which is within the functional's error, so it is taken as level with them, which narrows the chemical potentials' range or fixes them.", "Where a closed shell's last filled and first empty orbitals lay close in energy and were at least partly localised, our DFT code relaxed it in r²SCAN both without spin and as a triplet. For the charge of −2, where they lay 0.08 eV apart, the triplet was then relaxed in VASP too, and there it lies 1.22 eV lower than the closed shell once the spread carriers have moved with the band edges (0.14 eV lower before), and so takes its place. The same test on that triplet gave a quintet, which puts an electron into the conduction band, and so isn't counted as a state of the defect; its total energy is 0.07 eV lower than the triplet's. With the true, wider gap the defect might hold such a quintet, so the spin at −2 is unsure in r²SCAN. No state with opposed spins and no net moment was sought.", "At a charge of +1 the defect can capture a hole from the valence-band top, which frees 3.91 eV. The atoms then move, by 0.8 amu^½ Å in mass-weighted distance, and give 0.65 eV to phonons, so the emission peaks at 3.25 eV. Of that relaxation, 0.36 eV is the correction for the cell's size, mostly for the ions' polarisation beyond it. The motion and its forces are only those within the cell. By the forces that set off that motion, the phonons' mean energy is 81 meV. That makes the band 0.54 eV wide at half its height in the cold, and 0.57 eV at 300 K. The classical barrier to capture and the Huang–Rhys factor are too sensitive to the small forces that were left on the initial structure to be given. Any error in HSE06's gap passes into these energies. Stiff modes rule the phonons' mean energy, so a Huang–Rhys factor made from it would be a lower bound. The hole is taken from its band's edge, though by this method it first traps itself in this crystal, by 0.64 eV, which would lower the zero-phonon line by as much. In our tests in GaN, this method's emission peaks were 0.15 to 0.9 eV too low.", "At a charge of −2, but for the move of the conduction-band bottom to HSE06's, electrons are bound hardly more deeply than in the perfect crystal, if at all, and may lie on the host. So that charge isn't counted. Whether a charge more negative than −1 is stable isn't known, since that turns on an energy that this method can't give.", "These numbers aren't settled, and are only for information. With the Fermi level at the valence-band top, the formation energy came out at 9.75 eV at a charge of −2. Counted from the valence-band top, the runs put the level (−1/−2) at 4.82 eV.", "O₂ is taken as no richer than at 1000 K and 1 bar, and all else is at 0 K. With the Fermi level less than 3.88 eV above the valence-band top, or less than 0.18 eV below the conduction-band bottom, its energy is below zero, so it would form until it had pushed the Fermi level back.", "By this method, the last electron at a charge of −1 is bound hardly more deeply, if at all, than one that traps itself in the perfect crystal, which gains 0.50 eV with its self-interaction avoided. So it may belong or pass to the host, and that charge may not be stable. The charge 0 is stable by only 0.10 eV, which is within this method's error, so it may not be stable at all. Each charge's spin was chosen in PBEsol, unless a triplet was run as above, and at a k-point that splits degenerate levels, so a higher one may be the true one. Only the nearest neighbours are listed, so longer bonds may be left out. In such a compound of Ti, HSE06's gap may be too wide as well as too narrow, and the levels' depths err with it. The edges' error also passes into the formation energies of charged states, and of those with a shallow or localised carrier.", "The remaining notes are on the crystal's structure and ground state.", "The crystal lies 21 meV per atom above another structure of this formula, a measured one (COD 9003758) in space group R-3."]}, "run_times": {"this_property": ["Our DFT code, r²SCAN single point, 7 runs: from 6 s (10 atoms, 108 k-points) to 74 s (80 atoms, 1 k-point, spin-polarised) on 4 vCPUs, summing to 5.8 min.", "Our DFT code, HSE06 single point with band energies (10 atoms, 4×4×4 k-mesh, bands at 4 k-points): 18 s on 16 vCPUs (AMD EPYC).", "Our DFT code, r²SCAN single point with band energies (10 atoms, 6×6×6 k-mesh, bands at 4 k-points): 10 s on 4 vCPUs (AMD EPYC).", "Our DFT code, r²SCAN DFPT Γ-point phonons, permittivity and Born charges with their ground state (10 atoms, 108 k-points, further k-points of its own for the field's response): 14 s on 16 vCPUs (AMD EPYC).", "pydefect, finite-size charge corrections, 20 runs: 2 to 4 s each on 4 vCPUs, summing to 53 s.", "Our DFT code, r²SCAN relaxation of a supercell's atoms, to compare its spins, 4 runs (80 atoms, 1 k-point): from 86 s (3 steps) to 6.1 min (spin-polarised, 3 steps) on 4 vCPUs (Intel Xeon), summing to 18 min.", "Its runs, timed or not, include those on the perfect crystal, and any on an element, but not those behind its hull of competing phases."]}}